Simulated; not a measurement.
{"formula": "LaTaO4", "space_group": "I4_1/a", "property": "phonon spectrum", "method": {"name": "harmonic phonons by finite displacements in r²SCAN", "program": "Our DFT code for the forces and phonopy 4.13 for the interpolation, with our own scripts for the force constants and sums", "known_error": "In our tests of r²SCAN, 11 of 136 crystals with a measured structure had an imaginary mode, and in 7 crystals whose lowest mode was at 20i to 73i cm⁻¹, VASP's lay within 9 cm⁻¹ of it."}, "notes": ["The LO–TO splitting is from Born charges and ε∞ found by perturbation theory in our DFT code with r²SCAN.", "The zone's boundary is listed only where a wave doubles the cell.", "Wavevectors q are in the reciprocal axes of the conventional cell.", "The values leave out spin–orbit coupling.", "The remaining notes are on the crystal's structure and ground state.", "In a wide-gap oxide of Ti, V, Nb, Ta, Mo or W, the gap in r²SCAN is typically 0 to 15% below the measured edge of absorption, by our tests."], "caution": "Some of these results are doubtful; see the notes after them.", "values": {"has_imaginary_modes": null, "highest_frequency_cm-1": 835, "optical_frequencies_at_gamma_cm-1": [66, 111, 111, 123, 123, 129, 145, 145, 166, 166, 175, 200, 220, 255, 289, 289, 312, 312, 314, 326, 388, 388, 392, 419, 486, 648, 648, 654, 670, 670, 692, 824, 827], "frequencies_at_zone_boundary_cm-1": {"q = (1/2, 0, 1/2)": [26, 62, 93, 98, 110, 119, 120, 131, 140, 141, 154, 163, 180, 187, 198, 217, 258, 273, 284, 316, 346, 350, 357, 371, 399, 400, 412, 443, 645, 648, 659, 671, 707, 792, 825, 831], "q = (0, 0, 1)": [50, 50, 70, 70, 79, 79, 113, 113, 149, 149, 150, 150, 172, 172, 218, 218, 237, 237, 318, 318, 354, 354, 371, 371, 384, 384, 449, 449, 650, 650, 670, 670, 746, 746, 826, 826], "q = (1/2, 1/2, 0)": [65, 65, 88, 88, 109, 109, 113, 113, 154, 154, 173, 173, 187, 187, 196, 196, 277, 277, 309, 309, 338, 338, 378, 378, 391, 391, 418, 418, 656, 656, 662, 662, 737, 737, 828, 828]}, "dispersion_cm-1": {"(ζ, 0, 0)": {"ζ = 0": [0, 0, 0, 66, 111, 111, 123, 129, 136, 145, 145, 166, 175, 200, 210, 220, 255, 289, 289, 312, 314, 326, 360, 388, 388, 392, 419, 486, 648, 654, 670, 670, 692, 806, 824, 827], "ζ = 1/2*": [29, 62, 93, 95, 107, 114, 120, 133, 141, 145, 156, 162, 177, 185, 202, 218, 238, 275, 297, 323, 337, 357, 360, 373, 394, 396, 413, 441, 647, 647, 658, 672, 708, 792, 823, 832], "ζ = 1": [50, 50, 70, 70, 79, 79, 113, 113, 149, 149, 150, 150, 172, 172, 218, 218, 237, 237, 318, 318, 354, 354, 371, 371, 384, 384, 449, 449, 650, 650, 670, 670, 746, 746, 826, 826]}, "(ζ, ζ, 0)": {"ζ = 0": [0, 0, 0, 66, 111, 111, 123, 129, 136, 145, 145, 166, 175, 200, 210, 220, 255, 289, 289, 312, 314, 326, 360, 388, 388, 392, 419, 486, 648, 654, 670, 670, 692, 806, 824, 827], "ζ = 1/4*": [32, 47, 82, 105, 109, 112, 122, 127, 139, 148, 151, 154, 188, 191, 216, 229, 239, 292, 298, 305, 310, 343, 375, 380, 387, 395, 404, 459, 651, 654, 666, 680, 684, 793, 824, 830], "ζ = 1/2": [65, 65, 88, 88, 109, 109, 113, 113, 154, 154, 173, 173, 187, 187, 196, 196, 277, 277, 309, 309, 338, 338, 378, 378, 391, 391, 418, 418, 656, 656, 662, 662, 737, 737, 828, 828]}, "(0, 0, ζ)": {"ζ = 0": [0, 0, 0, 66, 111, 111, 123, 123, 131, 145, 145, 166, 166, 175, 220, 255, 271, 289, 289, 312, 312, 314, 326, 388, 388, 392, 458, 486, 648, 648, 670, 670, 692, 785, 824, 827], "ζ = 1/2*": [31, 31, 55, 72, 95, 95, 124, 124, 126, 141, 141, 170, 174, 174, 214, 242, 256, 256, 291, 328, 335, 339, 339, 386, 387, 387, 452, 471, 648, 648, 671, 671, 711, 773, 824, 828], "ζ = 1": [50, 50, 70, 70, 79, 79, 113, 113, 149, 149, 150, 150, 172, 172, 218, 218, 237, 237, 318, 318, 354, 354, 371, 371, 384, 384, 449, 449, 650, 650, 670, 670, 746, 746, 826, 826]}}, "density_of_states": {"bin_width_cm-1": 50, "percent_of_modes": [3, 9, 15, 13, 6, 6, 7, 12, 5, 1, 0, 0, 3, 8, 2, 3, 6], "percent_imaginary": 0.1}, "mean_frequency_cm-1": null, "zero_point_energy_meV_per_atom": null, "vibrational_entropy_J_per_K_mol_atoms": null, "isochoric_heat_capacity_J_per_K_mol_atoms": null}, "measured": ["Measured on LaTaO4 (P21/c): highest zone-centre phonon 832 cm⁻¹ (polycrystal, 97.5% dense, infrared reflectivity fit)."], "structure": {"origin_choice": 2, "cell": {"a": 5.408, "c": 11.606}, "sites": [["La", "4a", 0, 0.25, 0.125], ["Ta", "4b", 0, 0.25, 0.625], ["O", "16f", 0.1621, 0.0079, 0.7116]], "relaxed_in": "r²SCAN", "starting_structure": "a calculated one from the Alexandria database"}, "ground_state": {"method": "r²SCAN", "program": "our DFT code", "energy_above_hull_meV_per_atom": 13, "magnetic_order": "none"}, "notes_on_the_results": {"notes": ["The force constants are from frozen waves at 4 distinct wavevectors, on a superlattice that is at least 10 Å across. One more wave was calculated, where the interpolation was imaginary. One further wave was calculated apart, and the interpolation doesn't use it.", "It isn't settled whether any mode is imaginary. The lowest calculated mode is 9i cm⁻¹ at q = (1/8, 1/4, 1/8). That mode's stiffness is within the calculation's noise of zero. It has 53% of its kinetic energy on Ta, 28% on La and 19% on O.", "The optical frequencies at Γ are without the shift of the longitudinal modes, which takes none above the highest.", "The sums over the modes don't count as values, since they need every mode to be real, which is in doubt. With every imaginary mode, which is 0.1% of all, taken as a real one of the same size, the sums over the zone give a mean frequency of 336 cm⁻¹, a zero-point energy of 62.6 meV per atom, and at 298 K an entropy of 23.2 and a heat capacity of 19.4 J/(K·mol of atoms). The lowest gap in the spectrum runs from 486 to 644 cm⁻¹.", "The dispersion's lines are in the reciprocal axes of the conventional cell, and run from Γ up to the wave that doubles the primitive cell. A point with * is interpolated, which is least sure for the lowest branches, and can make a real mode imaginary. At ζ = 0 the longitudinal modes have their shift for that direction. Here the interpolation may well make the lowest modes too soft.", "The remaining notes are on the crystal's structure and ground state.", "The crystal lies 13 meV per atom above another structure of this formula, a measured one (COD 1528966) in space group P2_1/c."]}, "run_times": {"this_property": ["Our DFT code, r²SCAN single point, 44 runs: from 10 s (12 atoms, 72 k-points) to 43 s (24 atoms, 36 k-points) on 4 vCPUs (AMD EPYC), summing to 23 min.", "Our DFT code, r²SCAN single point, 27 runs: from 27 s to 52 s (both of those: 96 atoms, 8 k-points) on 16 vCPUs (AMD EPYC), summing to 16 min.", "Our DFT code, r²SCAN DFPT permittivity and Born charges with their ground state (12 atoms, 75 k-points, further k-points of its own for the field's response): 13 s on 16 vCPUs (AMD EPYC).", "phonopy, phonon spectrum and thermal properties from given force constants (12 atoms): 5 s on 4 vCPUs (AMD EPYC).", "phonopy, phonon density of states from given force constants (12 atoms): 3 s on 4 vCPUs (AMD EPYC).", "phonopy, phonon dispersion from given force constants (12 atoms): 1 s on 4 vCPUs (AMD EPYC).", "Together these used 5.9 vCPU-hours."]}}